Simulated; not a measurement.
{"formula": "Cd3As2", "space_group": "P4_2/nmc", "property": "electric field gradients and quadrupole couplings", "method": {"name": "r²SCAN+rVV10", "program": "dft", "known_error": "In our tests on 74 crystals, 83 quadrupole couplings of various elements lay typically 10% from the measured ones, and within 25% four times in five, though small ones can be far off."}, "notes": ["The gradients are for atoms at rest. Vzz is the tensor's principal value of largest size. A coupling is the size of eQVzz/h, for the isotope's tabulated quadrupole moment Q (Stone, IAEA, INDC(NDS)-0833, 2021). A site's number counts its element's sites in the structure's order."], "caution": "Some of these results are doubtful; see the notes after them.", "values": {"sites": {"Cd1": {"Vzz_1e21_V_per_m2": 14.3, "asymmetry": 0.2}, "Cd2": {"Vzz_1e21_V_per_m2": -12.9, "asymmetry": 0.49}, "Cd3": {"Vzz_1e21_V_per_m2": 12.7, "asymmetry": 0.03}, "As1": {"Vzz_1e21_V_per_m2": -4.02, "asymmetry": 0.14, "Vzz_axis": "at right angles to c", "isotope": "75As", "quadrupole_coupling_size_MHz": 30.2, "highest_NQR_line_MHz": 15.2}, "As2": {"Vzz_1e21_V_per_m2": -3.31, "asymmetry": 0.92, "Vzz_axis": "at right angles to c", "isotope": "75As", "quadrupole_coupling_size_MHz": 24.9, "highest_NQR_line_MHz": 14.1}, "As3": {"Vzz_1e21_V_per_m2": -2.56, "asymmetry": 0.43, "Vzz_axis": "at 86° to its shortest bond (to Cd)", "isotope": "75As", "quadrupole_coupling_size_MHz": 19.2, "highest_NQR_line_MHz": 9.91}}}, "structure": {"origin_choice": 2, "cell": {"a": 8.999, "c": 12.628}, "sites": [["Cd", "8g", 0.25, 0.0336, 0.1299], ["Cd", "8g", 0.25, 0.508, 0.397], ["Cd", "8g", 0.25, 0.529, 0.8526], ["As", "4c", 0.75, 0.25, 0.0089], ["As", "4d", 0.25, 0.25, 0.4903], ["As", "8f", 0.0074, 0.9926, 0.25]], "relaxed_in": "r²SCAN+rVV10", "starting_structure": "a calculated one from the Materials Project"}, "ground_state": {"method": "r²SCAN+rVV10", "program": "dft", "energy_above_hull_meV_per_atom": 0, "magnetic_order": "none"}, "notes_on_the_results": {"notes": ["By Löwdin's projections, As1's p orbital along the axis of Vzz holds 1.55 electrons, and the two across it 1.55 each on average; As2's p orbital along the axis of Vzz holds 1.56 electrons, and the two across it 1.56 each on average; As3's p orbital along the axis of Vzz holds 1.56 electrons, and the two across it 1.56 each on average. These counts move charge from anions to cations, so they compare only between sites with like neighbours, and to about 0.03 electron. In our tests an imbalance of under 0.2 electron followed the gradient poorly.", "At Cd1, Cd2 and Cd3, a coarser mesh of k-points may change the gradient by up to a quarter, or by 0.04 × 10²¹ V/m² where it is small.", "Where the asymmetry is near 1, Vzz's sign and axis say little.", "The remaining notes are on the crystal's structure and ground state.", "The ground state's bands, in r²SCAN+rVV10, touch or overlap only slightly, and that functional can close a real gap."]}, "run_times": {"this_property": ["r²SCAN+rVV10 single point with electric field gradients, 2 runs (40 atoms): 61 s (96 k-points) and 61 s (64 k-points) on 16 vCPUs (Intel Xeon).", "r²SCAN+rVV10 single point (40 atoms, 96 k-points): 44 s on 16 vCPUs (AMD EPYC).", "Together these used 44 vCPU-minutes."]}}